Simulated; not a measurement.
{"formula": "TiPd2Au", "space_group": "P4/mmm", "property": "electric field gradients and quadrupole couplings", "method": {"name": "r²SCAN", "program": "our DFT code", "known_error": "These runs use's own PAW data, which differ from the ground state's."}, "notes": ["The gradients are for atoms at rest. Vzz is the tensor's principal value of largest size. A coupling is the size of eQVzz/h, for the isotope's tabulated quadrupole moment Q (Stone, IAEA, INDC(NDS)-0833, 2021).", "Spin–orbit coupling is left out, which can move the gradients at and beside Au. In our tests it moved some heavy elements' by next to nothing, and Bi's in Bi₂Se₃ by over half."], "caution": "Some of these results are doubtful; see the notes after them.", "values": {"sites": {"Ti": {"Vzz_1e21_V_per_m2": 2.23, "asymmetry": 0.0, "isotope": "49Ti", "quadrupole_coupling_size_MHz": 13.3, "highest_NQR_line_MHz": 2.86}, "Pd": {"Vzz_1e21_V_per_m2": -5.37, "asymmetry": 0.0, "isotope": "105Pd", "quadrupole_coupling_size_MHz": 85.7, "highest_NQR_line_MHz": 25.7}, "Au": {"Vzz_1e21_V_per_m2": 15.9, "asymmetry": 0.0, "Vzz_axis": "along c (towards a neighbouring Ti)", "isotope": "197Au", "quadrupole_coupling_size_MHz": 211, "highest_NQR_line_MHz": 105}}}, "structure": {"cell": {"a": 3.333, "c": 5.684}, "sites": [["Ti", "1a", 0, 0, 0], ["Pd", "2h", 0.5, 0.5, 0.2384], ["Au", "1b", 0, 0, 0.5]], "relaxed_in": "r²SCAN", "starting_structure": "a calculated one from the Alexandria database"}, "ground_state": {"method": "r²SCAN", "program": "our DFT code", "energy_above_hull_meV_per_atom": 59, "magnetic_order": "none"}, "notes_on_the_results": {"notes": ["By Löwdin's projections in our DFT code, Au's d orbitals hold 9.71 electrons, and dxy + dx²−y² − (dxz + dyz)/2 − dz² is +0.09, with z along the axis of Vzz. These counts move charge from anions to cations, so they compare only between sites with like neighbours, and to about 0.03 electron. A positive imbalance makes Vzz more positive, but uneven p orbitals, which aren't counted, often outweigh it.", "The gradient at Pd is what is left of large parts that cancel. In our repeats of gradients over 0.3 × 10²¹ V/m² that passed our other checks, our DFT code's and VASP's sizes differed by over a quarter at 3 of 36 sites of Pd.", "The gradient at Au is less sure than the known error says. Those of linear gold(I) were 11 to 38% too small, and those of square-planar gold(III) up to 1.9 mm/s off, most of all where the measured one is near zero.", "At Ti and Pd, a coarser mesh of k-points may change the gradient by up to a quarter, or by 0.04 × 10²¹ V/m² where it is small."]}, "run_times": {"this_property": ["Our DFT code, r²SCAN single point with electric field gradients (4 atoms, 16,128 k-points): 2.3 min on 4 vCPUs (Intel Xeon).", "Our DFT code, r²SCAN single point with electric field gradients on a coarser k-mesh as a check (4 atoms, 5,780 k-points): 47 s on 4 vCPUs (Intel Xeon).", "Our DFT code, r²SCAN single point (4 atoms, 3,136 k-points): 46 s on 4 vCPUs (Intel Xeon).", "Together these used 15 vCPU-minutes."]}}